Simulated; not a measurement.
{"formula": "Nb2W3Mo", "space_group": "Imma", "property": "orbital make-up of the electronic states", "method": {"name": "r²SCAN, with Löwdin's projections of the states", "program": "our DFT code", "known_error": "In our tests on 61 crystals, our DFT code and VASP agreed within 0.05 eV on a centre and 1 point on a share nine times in ten, but another choice of orbitals often changes a share by 10 to 60% of itself, and typically moves a centre by 0.1 eV, or by 0.3 for an early metal's d and 0.7 for a metal's p."}, "notes": ["Our DFT code projects the states on free atoms' orbitals, made orthogonal by Löwdin's method, and our own script averages over energy, so counts and shares are approximate.", "A shell's centre is the mean energy of the middle 80% of its filled states, over all its element's atoms, and its marks are the means around their 10% and 90% points. Its count includes its share of the bonds, so a formally empty shell has one too.", "Energies are from the Fermi level, and states are counted down to −17 eV. A shell may have gaps between its marks, so its centre is a mean and needn't be a level. Weight in a distant band can pull a mark far out, and the centre too.", "Densities of states are of both spins, and are converged to about 5%, except beside narrow peaks and in dips. Those at the Fermi level are averaged over about 0.1 eV, so beside a steep edge they take in its tail.", "The rest of the states lies in shells that aren't named, such as most elements' outer s, or in no orbital, as between the atoms. Most metals' empty p shells aren't projected on, so their neighbours' counts and shares take in part of that weight.", "These states are calculated without spin–orbit coupling, which would split W 5d."], "values": {"filled_shells": {"Nb 4d": {"electrons_per_atom": 4.3, "centre_eV": -2.34, "lower_mark_eV": -4.5, "upper_mark_eV": -0.7}, "W 5d": {"electrons_per_atom": 4.9, "centre_eV": -2.34, "lower_mark_eV": -4.3, "upper_mark_eV": -0.8}, "Mo 4d": {"electrons_per_atom": 5.2, "centre_eV": -2.65, "lower_mark_eV": -4.6, "upper_mark_eV": -0.9}}, "states_at_the_fermi_level_per_eV_per_atom": 0.44, "mean_states_per_eV_per_atom_in_ranges_from_the_fermi_level": {"−1.5 to 0 eV": 1.08, "−0.3 to 0 eV": 0.47, "0 to 0.3 eV": 0.42, "0 to 1.5 eV": 0.51}, "shares_at_the_fermi_level_percent": {"W 5d": 42, "Nb 4d": 25, "Mo 4d": 12, "the rest": 21}, "states_at_the_fermi_level_per_eV_per_atom_of_its_element": {"Nb 4d": 0.33, "W 5d": 0.38, "Mo 4d": 0.33}}, "structure": {"cell": {"a": 4.532, "b": 6.411, "c": 13.596}, "sites": [["Nb", "4e", 0, 0.25, 0.1666], ["Nb", "4e", 0, 0.25, 0.5004], ["W", "4a", 0, 0, 0], ["W", "8h", 0, 0.0046, 0.6681], ["Mo", "4e", 0, 0.25, 0.8328]], "relaxed_in": "r²SCAN", "starting_structure": "a calculated one from the Alexandria database"}, "ground_state": {"method": "r²SCAN", "program": "our DFT code", "energy_above_hull_meV_per_atom": 39, "magnetic_order": "none"}, "notes_on_the_results": {"notes": ["Within 1.5 eV of the Fermi level the density of states, per eV and atom and averaged over about 0.1 eV, is highest (1.73) at −1.15 eV. It stays above half of that from −2.83 to −0.53 eV, which reaches beyond those 1.5 eV. Within 1.5 eV of the Fermi level it is lowest (0.39) at +0.45 eV."]}, "run_times": {"this_property": ["Our DFT code, r²SCAN single point with density of states (12 atoms, 8×8×8 k-mesh, 15×15×15 k-mesh for the density of states): 57 s on 16 vCPUs (AMD EPYC)."]}}